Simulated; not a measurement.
{"formula": "BaV2O2F8", "space_group": "P-1", "property": "lattice thermal conductivity", "of": {"temperature_K": 600}, "method": {"name": "the phonons' Boltzmann equation with three-phonon, four-phonon and isotope scattering, and wave-like tunnelling between branches, on forces from r²SCAN+rVV10", "program": "The DFT code, phono3py 4.13 and FourPhonon 1.3, with our own scripts for the force constants", "known_error": "In our test of r²SCAN near 300 K on 7 crystals with such strongly damped phonons, it was typically a factor of 1.4 from the measured value, and mostly too low."}, "notes": ["The crystal is taken as perfectly ordered, and any mixing of its elements on one kind of site, as in a solid solution, would usually lower the conductivity, and greatly if their masses differ widely.", "The conductivity is a mean over directions, for the perfect lattice as it is at 0 K, whether or not that survives to this temperature.", "The force constants were fitted to the forces in 142 randomly displaced supercells, with Born charges found by perturbation theory with r²SCAN.", "The strongest bonds set the cubic forces' share, which says little of a loosely held atom.", "The carriers' medians are weighted by the heat that each mode carries, and that of the free path needn't be the product of the other two. These medians follow whichever modes still carry the heat, so more scattering can raise them.", "Branches are counted from the lowest at each wavevector.", "The phonons' mesh has 693 wavevectors, and a listed mode's share of the heat is that of all its equivalent wavevectors together. The modes nearest Γ also stand for the longer waves that the mesh misses, so their shares, and those of the lowest frequencies, depend on the mesh. The four-phonon rates are sampled at random, so the lifetime and share of a mode that is scattered mostly that way can be far off.", "Tunnelling between branches is in the conductivity, and is left out of the shares of the heat and of the medians.", "An element's sites are numbered in the order in which the structure lists them.", "Wavevectors q are in the reciprocal axes of the conventional cell.", "The remaining notes are on the crystal's structure and ground state.", "In our tests on thirteen oxides of pentavalent V, the gap in r²SCAN was from 13% narrower than the measured one to 30% wider, and more often wider."], "caution": "Some of these results are doubtful; see the notes after them.", "structure": {"cell": {"a": 4.838, "b": 5.926, "c": 6.603, "alpha": 107.63, "beta": 107.34, "gamma": 93.85}, "sites": [["Ba", "1a", 0, 0, 0], ["V", "2i", 0.3256, 0.3494, 0.7151], ["O", "2i", 0.3539, 0.2678, 0.4745], ["F", "2i", -0.0325, 0.2023, 0.6722], ["F", "2i", 0.1896, 0.626, 0.7365], ["F", "2i", 0.3119, 0.4667, 0.0977], ["F", "2i", 0.5414, 0.8891, 0.1761]], "relaxed_in": "r²SCAN+rVV10", "starting_structure": "a guess, made by putting other elements into another crystal's structure, and relaxing or resizing it with learned potentials"}, "values": {"conductivity_W_per_m_K": 1.0, "conductivity_by_axis_W_per_m_K": {"a": 0.93, "b": 1.1, "c": 0.96}, "isotopically_pure_conductivity_W_per_m_K": 1.0, "conductivity_in_100_nm_grains_W_per_m_K": 0.94, "conductivity_by_axis_within_one_100_nm_grain_W_per_m_K": {"a": 0.89, "b": 1.0, "c": 0.91}, "frequency_below_which_heat_is_carried_in_100_nm_grains_cm-1": {"50%": 52, "90%": 643}, "percent_of_heat_by_the_lowest_three_branches_in_100_nm_grains": 70, "lattice_thermal_diffusivity_mm2_per_s": 0.34, "isochoric_heat_capacity_MJ_per_m3_K": 2.95, "heat_carriers": {"median_free_path_nm": 4.0, "median_speed_km_per_s": 2.3, "median_lifetime_ps": 1.7, "percent_of_heat_capacity_that_carries_half_the_heat": 1.1}, "frequency_below_which_heat_is_carried_cm-1": {"50%": 50, "90%": 630}, "percent_of_heat_by_frequency_cm-1": {"0 to 100": 78, "100 to 200": 8, "200 to 300": 1, "300 to 400": 1, "400 to 500": 0, "500 to 600": 1, "600 to 700": 9, "over 700": 2}, "percent_of_heat_by_branch": {"1": 27, "2": 24, "3": 22, "4": 3, "5": 2, "6": 2, "7 to 39": 20}, "modes_that_carry_the_most_heat": [{"branch": 3, "at": "q = (1/11, 0, 0)", "equivalent_wavevectors": 2, "frequency_cm-1": 26, "speed_km_per_s": 4.4, "lifetime_ps": 6.1, "percent_of_heat": 2.1}, {"branch": 1, "at": "q = (1/11, −1/9, 0)", "equivalent_wavevectors": 2, "frequency_cm-1": 15, "speed_km_per_s": 2.9, "lifetime_ps": 13, "percent_of_heat": 1.9}, {"branch": 3, "at": "q = (0, 1/9, 0)", "equivalent_wavevectors": 2, "frequency_cm-1": 29, "speed_km_per_s": 4.2, "lifetime_ps": 5.5, "percent_of_heat": 1.8}, {"branch": 3, "at": "q = (0, 1/9, −1/7)", "equivalent_wavevectors": 2, "frequency_cm-1": 34, "speed_km_per_s": 3.9, "lifetime_ps": 4.8, "percent_of_heat": 1.5}, {"branch": 3, "at": "q = (1/11, 0, −1/7)", "equivalent_wavevectors": 2, "frequency_cm-1": 32, "speed_km_per_s": 3.8, "lifetime_ps": 4.8, "percent_of_heat": 1.4}, {"branch": 1, "at": "q = (1/11, 0, 0)", "equivalent_wavevectors": 2, "frequency_cm-1": 15, "speed_km_per_s": 3.2, "lifetime_ps": 7.3, "percent_of_heat": 1.4}, {"branch": 1, "at": "q = (0, 1/9, 0)", "equivalent_wavevectors": 2, "frequency_cm-1": 15, "speed_km_per_s": 2.8, "lifetime_ps": 9.8, "percent_of_heat": 1.4}, {"branch": 2, "at": "q = (1/11, 0, 0)", "equivalent_wavevectors": 2, "frequency_cm-1": 17, "speed_km_per_s": 2.8, "lifetime_ps": 8.8, "percent_of_heat": 1.3}], "heat_capacity_weighted_anharmonic_linewidth_percent_of_frequency": 7.7, "that_linewidth_without_four_phonon_scattering_percent": 4.7, "cubic_forces_at_classical_thermal_displacements_percent_of_harmonic": 22, "four_phonon_percent_of_heat_carrying_phonons_scattering": 23, "tunnelling_percent_of_conductivity": 35}, "ground_state": {"method": "r²SCAN+rVV10", "program": "dft", "energy_above_hull_meV_per_atom": 0, "magnetic_order": "none"}, "notes_on_the_results": {"notes": ["The conductivity would be 43% higher without four-phonon scattering, and 1% higher in the relaxation-time approximation.", "Our own correction for the longest sound waves, which phono3py's mesh samples poorly, gives 8% of the conductivity.", "The grains' walls are taken to scatter every phonon. The conductivity in grains includes 0.35 W/(m K) of tunnelling, which was calculated again with the walls' scattering added to the modes' widths. The values by axis within one grain include tunnelling.", "Tunnelling isn't calculated again for the mean values without four-phonon scattering and with one isotope of each element, but is held at 0.35 W/(m K).", "By the fitted force constants, the lowest optical mode at Γ is 87 cm⁻¹, with 56% of its kinetic energy on Ba and 30% on F (15% on F2 and 10% on F3); and the lowest mode of the waves that double the cell, at q = (0, 0, 1/2), is 47 cm⁻¹, moving the atoms mostly along a, with 57% of its kinetic energy on Ba, 27% on F (10% on F4) and 15% on V. A mode can be low because its atoms are heavy, so these shares needn't show which atom is held most loosely.", "At 600 K its phonons are strongly damped. Heat then also shifts their frequencies, which is left out, and can change the value by a third or more.", "A separate calculation of its harmonic spectrum, by frozen waves, found no imaginary mode at its own wavevectors.", "The remaining notes are on the crystal's structure and ground state.", "The crystal's strongest bonds, judged by their lengths, formed layers before its relaxation, and now form a three-dimensional network."]}, "run_times": {"this_property": ["Drawing of randomly displaced supercells: 3 s on 4 vCPUs (AMD EPYC).", "r²SCAN+rVV10 single point, 98 runs: from 6 s (52 atoms, 2×2×2 k-mesh) to 17 s (65 atoms, 2×2×2 k-mesh) on 16 vCPUs, summing to 17 min.", "r²SCAN+rVV10 single point, 48 runs: from 12 s (39 atoms, 4 k-points) to 32 s (52 atoms, 4 k-points) on 4 vCPUs, summing to 14 min.", "r²SCAN DFPT permittivity and Born charges with their ground state (13 atoms, 48 k-points, further k-points of its own for the field's response): 16 s on 16 vCPUs (AMD EPYC).", "phono3py and FourPhonon, phonon Boltzmann transport with three-phonon scattering and randomly sampled four-phonon processes, after a fit of force constants to given forces (13 atoms, 693 three-phonon q-points): 8.7 min on 16 vCPUs (AMD EPYC).", "Together these used 7.8 vCPU-hours."]}}